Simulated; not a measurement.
{"formula": "CsV2S3", "space_group": "Cmcm", "property": "band gap", "method": {"name": "HSE06, without phonons or spin–orbit coupling", "program": "dft", "known_error": "In our tests on 44 magnetic insulators of 3d metals, HSE06 missed the measured gap, mostly an edge of absorption, by 0.7 eV on average, and was usually too wide."}, "notes": ["Whether the gap is direct is judged in the zone of the magnetic cell, which is twice as large as the crystal's primitive cell and folds its bands.", "HSE06 can open a false gap in a magnetic chalcogenide, pnictide or intermetallic compound of V, Cr, Fe, Co or Ni that is really a metal, or make a real gap far too wide: in one of our tests three times the measured one.", "The remaining notes are on the crystal's structure and ground state.", "r²SCAN+rVV10 can give a metal moments that are too large, or that the real one lacks, and can choose the wrong order."], "caution": "Some of these results are doubtful; see the notes after them.", "structure": {"cell": {"a": 9.375, "b": 11.829, "c": 5.58}, "sites": [["Cs", "4c", 0, 0.1736, 0.25], ["V", "8e", 0.3653, 0, 0], ["S", "4c", 0, 0.6201, 0.25], ["S", "8g", 0.228, 0.8978, 0.25]], "relaxed_in": "r²SCAN+rVV10", "starting_structure": "a calculated one from the Open Quantum Materials Database"}, "values": {"band_gap_eV": 0.61, "gap_type": "indirect", "least_direct_gap_eV": 0.69}, "ground_state": {"method": "r²SCAN+rVV10", "program": "dft", "energy_above_hull_meV_per_atom": 147, "band_gap_eV": 0.0, "magnetic_order": "antiferromagnetic"}, "notes_on_the_results": {"notes": ["HSE06's state is the lower of two that were found with the d or f orbitals filled differently, by 2 meV per atom.", "The structure was relaxed as a metal's, since r²SCAN+rVV10 leaves it no gap.", "The remaining notes are on the crystal's structure and ground state.", "The ground state's bands, in r²SCAN+rVV10, touch or overlap only slightly, and that functional can close a real gap."]}, "run_times": {"this_property": ["HSE06 single point with band energies, 4 runs (24 atoms, 45 k-points, spin-polarised): from 79 s (bands at 5 k-points) to 5.4 min (bands at 27 k-points) on 32 vCPUs (Intel Xeon), summing to 13 min.", "PBEsol+U single point (24 atoms, 4 k-points, spin-polarised): 16 s on 4 vCPUs (Intel Xeon).", "PBEsol+U search for the lowest filling of the orbitals (24 atoms, 4 k-points, spin-polarised, light settings): 2.8 min on 4 vCPUs (Intel Xeon).", "PBEsol+U single point (24 atoms, 4 k-points, spin-polarised): 13 s on 4 vCPUs (Intel Xeon).", "Together these used 7.3 vCPU-hours."]}}